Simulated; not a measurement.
{"formula": "LaYAl", "space_group": "I4mm", "property": "relaxed structure and formation energy", "method": {"name": "r²SCAN", "program": "dft", "known_error": "On alloys and other crystals with few anions or none in our tests, it missed measured formation enthalpies by 0.05 eV per atom and volumes by 1.5% on average. Its competing phases and elements may have used any of our builds. Put on one zero, their energies agreed within 0.13 meV per atom in nine of ten, but about one magnetic run in fifty ended in another state."}, "notes": ["A learned potential took the relaxation's first steps, and DFT finished it. No distortion of lower symmetry was looked for, except any that an order of spins or orbitals brings, so the crystal may be unstable against one.", "The hull is built from a list of measured and predicted phases of these elements, in the same method. Most of those were relaxed by a learned potential and then loosely by DFT, which in a few left the potential's cell as it was.", "In our tests the cohesive energies of 22 transition metals missed by 0.4 eV per atom on average, and a compound carries its elements' errors in proportion.", "The states at the Fermi level are averaged over about 0.1 eV.", "The formation energy is relative to double hcp La, hcp Y (ferromagnetic in r²SCAN, unlike the real metal; the moments lower that metal by about 40 meV per Y atom) and fcc Al.", "Our list of phases has no other structure of this formula, so none was compared."], "structure": {"cell": {"a": 3.517, "c": 14.229}, "sites": [["La", "2a", 0, 0, 0], ["Y", "2a", 0, 0, 0.2851], ["Al", "2a", 0, 0, 0.6512]], "relaxed_in": "r²SCAN", "before_relaxation": {"source": "a calculated one from the Alexandria database", "space_group": "I4mm", "cell": {"a": 3.547, "c": 13.895}, "sites": [["La", "2a", 0, 0, 0], ["Y", "2a", 0, 0, 0.2883], ["Al", "2a", 0, 0, 0.6526]]}}, "values": {"formation_energy_eV_per_atom": -0.242, "energy_above_hull_meV_per_atom": 95, "cohesive_energy_eV_per_atom": 4.12, "band_gap_eV": 0.0, "states_at_fermi_level_per_eV_per_atom": 0.71, "unenhanced_sommerfeld_coefficient_mJ_per_K2_per_mol_of_atoms": 1.68, "density_g_per_cm3": 4.81, "volume_Å3_per_atom": 29.33, "magnetic_order": "none", "dimensions_of_bonding": 3, "is_polar": true, "nearest_neighbours_Å": {"Y–Al": 3.13, "La–Al": 3.29}, "neighbours": {"La": "4 Al at 3.29 Å, 4 La at 3.52 Å and 5 Y (4 at 3.94 and 1 at 4.06 Å)", "Y": "4 Al at 3.13 Å, 4 Y at 3.52 Å and 5 La (4 at 3.94 and 1 at 4.06 Å)", "Al": "4 Y at 3.13 Å and 4 La at 3.29 Å"}, "shortest_distances_of_other_pairs_Å": {"Al–Al": 3.52}, "lowest_mixture_of_other_formulas": [{"formula": "Y3Al2", "space_group": "I4/mcm", "share_of_atoms": 0.556, "formation_energy_eV_per_atom": -0.4, "structure_is_by_analogy": true}, {"formula": "La3Al", "space_group": "P6_3/mmc", "share_of_atoms": 0.444, "formation_energy_eV_per_atom": -0.259, "structure_is_from": "the Materials Project"}], "energy_above_that_mixture_meV_per_atom": 95}, "notes_on_the_results": {"notes": ["No lower state came from starting with parallel or opposed spins."]}, "run_times": {"relaxation_and_ground_state": ["The learned potential PET-MAD, first guess at the structure, which DFT may not use (3 atoms): 6 s on 4 vCPUs (AMD EPYC).", "r²SCAN single point, 9 runs: from 5 s (3 atoms, 400 k-points, light settings) to 16 s (6 atoms, 200 k-points, spin-polarised, light settings) on 4 vCPUs (Intel Xeon), summing to 91 s.", "r²SCAN single point (6 atoms, 288 k-points, spin-polarised, light settings): 15 s on 16 vCPUs (Intel Xeon).", "r²SCAN relaxation (3 atoms, 512 k-points, 5 steps): 11 s on 4 vCPUs (Intel Xeon).", "r²SCAN relaxation (3 atoms, 2,352 k-points, 6 steps): 17 s on 16 vCPUs (Intel Xeon).", "r²SCAN single point with band energies (3 atoms, 512 k-points, bands at 223 k-points): 13 s on 4 vCPUs (Intel Xeon).", "Together these used 17 vCPU-minutes."]}}